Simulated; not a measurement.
{"material": "RhBi on β-Ga₂O₃(100)", "family": "contacts to zinc oxide and gallium oxide", "design": {"semiconductor": "beta-Ga2O3", "face": "(100)", "contact": "RhBi"}, "name": "RhBi on β-Ga₂O₃(100)", "semiconductor": "beta-Ga2O3", "semiconductor_face": "(100)", "contact": "RhBi", "contact_structure": "relaxed from COD 9008914", "contact_space_group": "P6_3/mmc", "spin": "none, so any magnetic order is left out", "terminating_element": null, "segregated_element": null, "method": "Periodic cells of alternating semiconductor and contact, each with two interfaces and its own orientation of the contact, which takes the strain. The learned potential PET-MAD chose each cell's endings and arrangement. The DFT code then relaxed all but the semiconductor's middle in r²SCAN (PAW, 480 eV). A barrier joins r²SCAN's Fermi level to the bulk's HSE06 band edges through the electrostatic potential in that middle. It and the interface energy are means of the cell's two interfaces. The interface energy is against the bulk semiconductor and the strained contact, whose strain energy is the learned potential's, at the chemical potentials given, which are in the middle of any range that is left free, and against the pure element for any added atoms. That with no reservoir has each cell at the potentials that favour it least, of those that the two crystals allow. A relaxation has settled once its forces are under 0.12 eV/Å and the next step promises under 0.03 eV, or once they are under 0.35 eV/Å and two steps have gained under 0.03 eV.", "check_against_measurements": {"summary": "This method failed its comparison with measurements on such contacts. Against published electron barriers of 28 contacts on ZnO and β-Ga₂O₃, it was 0.57 eV off (root mean square), and 0.28 eV too low on average. The difference between two contacts was 0.75 eV off, which is worse than the 0.25 eV of predicting none, as it makes barriers vary with the metal far more than measured ones do. Compounds and interface energies are unchecked. That comparison came before the search was made to favour stoichiometric faces, and a rerun of most of its cases was still worse than predicting none. The calculated gaps of ZnO and β-Ga₂O₃ are only 2.50 and 4.19 eV, against a measured 3.35 (as quoted in Allen's thesis, University of Canterbury, 2008) and 4.88 (as quoted by Mock et al., Physical Review B 96, 245205, 2017), so hole barriers are probably too low. So these values are this method's, and aren't known to be a real contact's.", "properties": {}}, "notes": ["every interface is clean and at 0 K; the search lets the outer 3 to 4 Å of each crystal mix, which for a reactive metal can take up most or all of the contact, as that may be only 11 Å thick", "the search is short and can miss the lowest arrangement, and the barriers have no image lowering or band bending", "the k-mesh is shifted to leave out the zone's centre, so states at a band's very edge aren't sampled; a negative barrier means that the Fermi level lies in the band, and its size is rough", "in choosing the cells, any more or less O than a stoichiometric face has was priced at whichever end of the semiconductor's range of chemical potentials favours it least"], "caution": "Some of these results are doubtful; see the notes after them.", "electron_barrier_eV": 0.62, "hole_barrier_eV": 3.56, "hse06_band_gap_eV": 4.19, "interface_energy_J_per_m2": 0.99, "interface_energy_with_no_reservoir_J_per_m2": 1.13, "values_are": "means over the cells", "cells_without_a_result": 0, "barrier_standard_error_eV": 0.14, "barrier_standard_error_is": "from the 0.27 eV by which such a contact's cells usually scatter", "chemical_potentials_against_the_elements_eV": {"Ga": -2.61, "O": -1.74, "Rh": -0.19, "Bi": -0.19}, "cells": [{"contact_face": "(10-10)", "contact_strains_percent": [2.0, -1.9], "area_angstrom2": 70.6, "formula": "Bi24Ga64O96Rh18", "electron_barrier_eV": 0.39, "hole_barrier_eV": 3.79, "interface_energy_J_per_m2": 1.03, "k_mesh": [6, 2, 1], "largest_force_eV_per_angstrom": 0.107, "relaxation_settled": true, "thickest_mixed_layer_angstrom": 0.0, "contact_atoms": 42, "contact_atoms_over_3.6_angstrom_from_the_semiconductors": 36, "structure_from_the_learned_potential": {"lattice_angstrom": [[0.0, 5.808, 0.0], [-12.153, 0.0, 0.0], [-2.477, 1.399, 39.214]], "species": ["Rh", "Rh", "Rh", "Rh", "Rh", "Rh", "Bi", "Bi", "Bi", "Bi", "Bi", "Bi", "O", "O", "O", "O", "O", "O", "O", "O", "Ga", "Ga", "Ga", "Ga", "Ga", "Ga", "Ga", "Ga", "O", "O", "O", "O", "O", "O", "O", "O", "Ga", "Ga", "Ga", "Ga", "Ga", "Ga", "Ga", "Ga", "O", "O", "O", "O", "O", "O", "O", "O", "O", "O", "O", "O", "O", "O", "O", "O", "Ga", "Ga", "Ga", "Ga", "Ga", "Ga", "Ga", "Ga", "O", "O", "O", "O", "O", "O", "O", "O", "Ga", "Ga", "Ga", "Ga", "Ga", "Ga", "Ga", "Ga", "O", "O", "O", "O", "O", "O", "O", "O", "O", "O", "O", "O", "O", "O", "O", "O", "Ga", "Ga", "Ga", "Ga", "Ga", "Ga", "Ga", "Ga", "O", "O", "O", "O", "O", "O", "O", "O", "Ga", "Ga", "Ga", "Ga", "Ga", "Ga", "Ga", "Ga", "O", "O", "O", "O", "O", "O", "O", "O", "O", "O", "O", "O", "O", "O", "O", "O", "Ga", "Ga", "Ga", "Ga", "Ga", "Ga", "Ga", "Ga", "O", "O", "O", "O", "O", "O", "O", "O", "Ga", "Ga", "Ga", "Ga", "Ga", "Ga", "Ga", "Ga", "O", "O", "O", "O", "O", "O", "O", "O", "Bi", "Bi", "Bi", "Bi", "Bi", "Bi", "Rh", "Rh", "Rh", "Rh", "Rh", "Rh", "Bi", "Bi", "Bi", "Bi", "Bi", "Bi", "Rh", "Rh", "Rh", "Rh", "Rh", "Rh", "Bi", "Bi", "Bi", "Bi", "Bi", "Bi"], "cartesian_positions_angstrom": [[-6.204, 1.519, -16.099], [-6.206, 4.344, -16.1], [-10.245, 1.511, -16.026], [-10.25, 4.354, -16.026], [-2.142, 1.514, -15.977], [-2.144, 4.352, -15.977], [-8.211, 2.935, -14.651], [-12.254, 2.933, -14.612], [-4.211, 2.935, -14.625], [-2.482, 0.033, -13.771], [-6.401, 0.029, -13.832], [-9.778, 0.03, -13.789], [-1.519, 1.681, -11.025], [-10.632, 1.683, -11.022], [-4.557, 1.684, -11.018], [-7.592, 1.683, -11.019], [-4.558, 4.208, -10.996], [-1.522, 4.209, -11.001], [-10.632, 4.208, -10.998], [-7.594, 4.209, -10.996], [-12.154, 2.943, -10.728], [-3.043, 2.944, -10.717], [-9.112, 2.943, -10.719], [-6.075, 2.944, -10.709], [-4.556, 0.048, -10.088], [-10.633, 0.047, -10.083], [-7.594, 0.048, -10.082], [-1.518, 0.047, -10.083], [-3.038, 0.062, -9.043], [0.001, 0.063, -9.043], [-6.074, 0.062, -9.042], [-9.114, 0.062, -9.041], [-12.153, 2.912, -8.843], [-3.038, 2.912, -8.837], [-9.114, 2.913, -8.838], [-6.076, 2.913, -8.832], [-1.517, 2.948, -7.801], [-10.635, 2.948, -7.802], [-4.555, 2.949, -7.795], [-7.596, 2.949, -7.796], [-3.038, 5.769, -7.06], [-0.0, 5.769, -7.06], [-6.076, 5.769, -7.061], [-9.115, 5.769, -7.06], [-10.634, 4.57, -6.982], [-1.518, 4.57, -6.982], [-7.595, 4.571, -6.98], [-4.556, 4.57, -6.978], [-1.518, 1.347, -6.884], [-10.635, 1.347, -6.884], [-4.555, 1.346, -6.882], [-7.596, 1.346, -6.882], [-3.036, 0.156, -5.06], [0.001, 0.156, -5.06], [-9.116, 0.156, -5.06], [-6.076, 0.156, -5.06], [-3.038, 2.77, -4.931], [0.0, 2.77, -4.931], [-9.115, 2.77, -4.931], [-6.076, 2.77, -4.931], [-1.519, 1.561, -4.864], [-10.634, 1.561, -4.864], [-7.596, 1.561, -4.864], [-4.557, 1.561, -4.864], [-3.038, 4.38, -4.054], [0.0, 4.38, -4.054], [-9.115, 4.38, -4.054], [-6.076, 4.38, -4.054], [-1.519, 4.423, -3.02], [-10.634, 4.423, -3.02], [-7.596, 4.423, -3.02], [-4.557, 4.423, -3.02], [-1.519, 1.426, -2.931], [-10.634, 1.426, -2.931], [-7.596, 1.426, -2.931], [-4.557, 1.426, -2.931], [0.0, 1.469, -1.897], [-9.115, 1.469, -1.897], [-6.076, 1.469, -1.897], [-3.038, 1.469, -1.897], [-1.519, 4.288, -1.087], [-10.634, 4.288, -1.087], [-7.596, 4.288, -1.087], [-4.557, 4.288, -1.087], [0.0, 3.079, -1.02], [-9.115, 3.079, -1.02], [-6.076, 3.079, -1.02], [-3.038, 3.079, -1.02], [0.0, 5.69, -0.913], [-9.115, 5.69, -0.913], [-6.076, 5.69, -0.913], [-3.038, 5.69, -0.913], [-1.519, 4.504, 0.913], [-10.634, 4.504, 0.913], [-7.596, 4.504, 0.913], [-4.557, 4.504, 0.913], [-1.519, 1.308, 1.02], [-10.634, 1.308, 1.02], [-7.596, 1.308, 1.02], [-4.557, 1.308, 1.02], [0.0, 0.099, 1.087], [-9.115, 0.099, 1.087], [-6.076, 0.099, 1.087], [-3.038, 0.099, 1.087], [-1.519, 2.918, 1.897], [-10.634, 2.918, 1.897], [-7.596, 2.918, 1.897], [-4.557, 2.918, 1.897], [0.0, 2.961, 2.931], [-9.115, 2.961, 2.931], [-6.076, 2.961, 2.931], [-3.038, 2.961, 2.931], [0.0, 5.772, 3.02], [-9.115, 5.772, 3.02], [-6.076, 5.772, 3.02], [-3.038, 5.772, 3.02], [-10.634, 0.006, 4.054], [-7.596, 0.006, 4.054], [-4.557, 0.006, 4.054], [-1.519, 0.006, 4.054], [0.0, 2.826, 4.864], [-9.115, 2.826, 4.864], [-6.076, 2.826, 4.864], [-3.038, 2.826, 4.864], [-10.634, 1.616, 4.931], [-7.596, 1.616, 4.931], [-4.557, 1.616, 4.931], [-1.519, 1.616, 4.931], [-10.634, 4.23, 5.061], [-7.598, 4.23, 5.061], [-4.558, 4.23, 5.061], [-1.517, 4.23, 5.061], [-3.036, 3.044, 6.882], [-6.078, 3.044, 6.882], [0.002, 3.042, 6.885], [-9.117, 3.042, 6.886], [-3.038, 5.626, 6.98], [-6.08, 5.626, 6.98], [-9.118, 5.627, 6.987], [0.001, 5.627, 6.985], [-4.559, 4.43, 7.058], [-7.599, 4.429, 7.058], [-10.636, 4.428, 7.059], [-1.519, 4.429, 7.059], [-3.034, 1.441, 7.796], [-6.078, 1.442, 7.796], [-12.148, 1.442, 7.804], [-9.116, 1.442, 7.806], [-4.556, 1.473, 8.83], [-7.594, 1.473, 8.839], [-1.517, 1.473, 8.838], [-10.634, 1.474, 8.85], [-4.559, 4.324, 9.037], [-7.599, 4.323, 9.04], [-1.52, 4.324, 9.041], [-10.637, 4.324, 9.044], [-9.117, 4.342, 10.084], [-6.077, 4.342, 10.081], [-0.002, 4.342, 10.086], [-3.04, 4.342, 10.083], [-4.557, 1.446, 10.708], [-1.524, 1.446, 10.719], [-7.592, 1.446, 10.721], [-10.635, 1.445, 10.737], [-6.073, 0.179, 10.993], [-3.04, 0.18, 10.991], [-9.112, 0.177, 11.004], [-0.002, 0.178, 11.006], [-6.076, 2.705, 11.014], [-3.043, 2.705, 11.013], [-9.115, 2.707, 11.026], [-0.005, 2.708, 11.029], [-8.146, 4.342, 13.737], [-1.063, 4.342, 13.736], [-4.715, 4.341, 13.818], [-2.648, 1.431, 14.59], [-10.702, 1.427, 14.579], [-6.624, 1.433, 14.614], [-0.594, 2.856, 15.93], [-0.597, 5.818, 15.94], [-8.682, 2.858, 15.947], [-8.679, 5.816, 15.954], [-4.622, 2.842, 16.081], [-4.625, 5.831, 16.087], [-10.714, 4.337, 17.08], [-2.598, 4.336, 17.211], [-6.659, 4.334, 17.192], [-0.596, 1.434, 18.348], [-4.614, 1.434, 18.459], [-8.672, 1.434, 18.355], [-2.585, 2.88, 19.633], [-6.655, 2.882, 19.604], [-10.717, 2.89, 19.525], [-2.586, 5.793, 19.633], [-6.656, 5.79, 19.603], [-10.717, 5.782, 19.523], [-0.551, 4.336, 20.793], [-4.628, 4.337, 20.819], [-8.703, 4.336, 20.733], [-2.599, 1.431, 22.066], [-6.647, 1.429, 22.02], [-10.705, 1.428, 21.95]]}, "structure_relaxed_in_r2scan": {"lattice_angstrom": [[0.0, 5.808, 0.0], [-12.153, 0.0, 0.0], [-2.475, 1.405, 39.24]], "species": ["Rh", "Rh", "Rh", "Rh", "Rh", "Rh", "Bi", "Bi", "Bi", "Bi", "Bi", "Bi", "O", "O", "O", "O", "O", "O", "O", "O", "Ga", "Ga", "Ga", "Ga", "Ga", "Ga", "Ga", "Ga", "O", "O", "O", "O", "O", "O", "O", "O", "Ga", "Ga", "Ga", "Ga", "Ga", "Ga", "Ga", "Ga", "O", "O", "O", "O", "O", "O", "O", "O", "O", "O", "O", "O", "O", "O", "O", "O", "Ga", "Ga", "Ga", "Ga", "Ga", "Ga", "Ga", "Ga", "O", "O", "O", "O", "O", "O", "O", "O", "Ga", "Ga", "Ga", "Ga", "Ga", "Ga", "Ga", "Ga", "O", "O", "O", "O", "O", "O", "O", "O", "O", "O", "O", "O", "O", "O", "O", "O", "Ga", "Ga", "Ga", "Ga", "Ga", "Ga", "Ga", "Ga", "O", "O", "O", "O", "O", "O", "O", "O", "Ga", "Ga", "Ga", "Ga", "Ga", "Ga", "Ga", "Ga", "O", "O", "O", "O", "O", "O", "O", "O", "O", "O", "O", "O", "O", "O", "O", "O", "Ga", "Ga", "Ga", "Ga", "Ga", "Ga", "Ga", "Ga", "O", "O", "O", "O", "O", "O", "O", "O", "Ga", "Ga", "Ga", "Ga", "Ga", "Ga", "Ga", "Ga", "O", "O", "O", "O", "O", "O", "O", "O", "Bi", "Bi", "Bi", "Bi", "Bi", "Bi", "Rh", "Rh", "Rh", "Rh", "Rh", "Rh", "Bi", "Bi", "Bi", "Bi", "Bi", "Bi", "Rh", "Rh", "Rh", "Rh", "Rh", "Rh", "Bi", "Bi", "Bi", "Bi", "Bi", "Bi"], "cartesian_positions_angstrom": [[-6.213, 1.539, -16.1], [-6.212, 4.331, -16.101], [-10.245, 1.534, -16.091], [-10.246, 4.335, -16.09], [-2.12, 1.512, -16.052], [-2.122, 4.357, -16.052], [-8.232, 2.935, -14.602], [-12.276, 2.936, -14.646], [-4.163, 2.934, -14.667], [-2.343, 0.031, -13.843], [-6.593, 0.031, -13.874], [-9.773, 0.03, -13.868], [-1.524, 1.685, -10.977], [-10.629, 1.685, -10.977], [-4.561, 1.687, -10.968], [-7.59, 1.685, -10.965], [-4.56, 4.201, -10.947], [-1.523, 4.203, -10.956], [-10.63, 4.202, -10.956], [-7.59, 4.203, -10.944], [-12.152, 2.941, -10.735], [-3.044, 2.941, -10.709], [-9.11, 2.941, -10.716], [-6.074, 2.942, -10.697], [-4.559, 0.045, -10.078], [-10.633, 0.045, -10.078], [-7.593, 0.045, -10.067], [-1.521, 0.045, -10.072], [-3.04, 0.059, -9.016], [0.001, 0.059, -9.02], [-6.074, 0.059, -9.011], [-9.116, 0.059, -9.016], [-12.153, 2.916, -8.832], [-3.038, 2.916, -8.816], [-9.113, 2.916, -8.82], [-6.075, 2.917, -8.807], [-1.514, 2.95, -7.802], [-10.637, 2.949, -7.805], [-4.554, 2.95, -7.789], [-7.598, 2.95, -7.792], [-3.036, 5.766, -7.058], [0.001, 5.766, -7.06], [-6.075, 5.765, -7.056], [-9.116, 5.765, -7.058], [-10.635, 4.565, -6.959], [-1.517, 4.567, -6.959], [-7.596, 4.568, -6.952], [-4.555, 4.567, -6.948], [-1.516, 1.344, -6.87], [-10.635, 1.345, -6.87], [-4.555, 1.343, -6.864], [-7.596, 1.343, -6.866], [-3.036, 0.164, -5.039], [0.0, 0.164, -5.04], [-9.117, 0.164, -5.04], [-6.077, 0.164, -5.038], [-3.038, 2.77, -4.931], [0.0, 2.77, -4.931], [-9.115, 2.77, -4.931], [-6.076, 2.77, -4.931], [-1.519, 1.561, -4.864], [-10.634, 1.561, -4.864], [-7.596, 1.561, -4.864], [-4.557, 1.561, -4.864], [-3.038, 4.38, -4.054], [0.0, 4.38, -4.054], [-9.115, 4.38, -4.054], [-6.076, 4.38, -4.054], [-1.519, 4.423, -3.02], [-10.634, 4.423, -3.02], [-7.596, 4.423, -3.02], [-4.557, 4.423, -3.02], [-1.519, 1.426, -2.931], [-10.634, 1.426, -2.931], [-7.596, 1.426, -2.931], [-4.557, 1.426, -2.931], [0.0, 1.469, -1.897], [-9.115, 1.469, -1.897], [-6.076, 1.469, -1.897], [-3.038, 1.469, -1.897], [-1.519, 4.288, -1.087], [-10.634, 4.288, -1.087], [-7.596, 4.288, -1.087], [-4.557, 4.288, -1.087], [0.0, 3.079, -1.02], [-9.115, 3.079, -1.02], [-6.076, 3.079, -1.02], [-3.038, 3.079, -1.02], [0.0, 5.69, -0.913], [-9.115, 5.69, -0.913], [-6.076, 5.69, -0.913], [-3.038, 5.69, -0.913], [-1.519, 4.504, 0.913], [-10.634, 4.504, 0.913], [-7.596, 4.504, 0.913], [-4.557, 4.504, 0.913], [-1.519, 1.308, 1.02], [-10.634, 1.308, 1.02], [-7.596, 1.308, 1.02], [-4.557, 1.308, 1.02], [0.0, 0.099, 1.087], [-9.115, 0.099, 1.087], [-6.076, 0.099, 1.087], [-3.038, 0.099, 1.087], [-1.519, 2.918, 1.897], [-10.634, 2.918, 1.897], [-7.596, 2.918, 1.897], [-4.557, 2.918, 1.897], [0.0, 2.961, 2.931], [-9.115, 2.961, 2.931], [-6.076, 2.961, 2.931], [-3.038, 2.961, 2.931], [0.0, 5.772, 3.02], [-9.115, 5.772, 3.02], [-6.076, 5.772, 3.02], [-3.038, 5.772, 3.02], [-10.634, 0.006, 4.054], [-7.596, 0.006, 4.054], [-4.557, 0.006, 4.054], [-1.519, 0.006, 4.054], [0.0, 2.826, 4.864], [-9.115, 2.826, 4.864], [-6.076, 2.826, 4.864], [-3.038, 2.826, 4.864], [-10.634, 1.616, 4.931], [-7.596, 1.616, 4.931], [-4.557, 1.616, 4.931], [-1.519, 1.616, 4.931], [-10.634, 4.223, 5.041], [-7.599, 4.223, 5.04], [-4.558, 4.223, 5.038], [-1.516, 4.223, 5.039], [-3.035, 3.043, 6.865], [-6.078, 3.043, 6.865], [0.004, 3.041, 6.87], [-9.116, 3.041, 6.871], [-3.035, 5.627, 6.95], [-6.078, 5.627, 6.95], [-9.116, 5.628, 6.96], [0.004, 5.628, 6.959], [-4.556, 4.43, 7.054], [-7.597, 4.429, 7.057], [-10.633, 4.428, 7.059], [-1.516, 4.429, 7.057], [-3.033, 1.436, 7.79], [-6.08, 1.436, 7.79], [-12.146, 1.437, 7.804], [-9.119, 1.437, 7.806], [-4.556, 1.469, 8.804], [-7.595, 1.47, 8.82], [-1.517, 1.47, 8.818], [-10.633, 1.47, 8.836], [-4.555, 4.327, 9.008], [-7.597, 4.327, 9.015], [-1.518, 4.327, 9.015], [-10.633, 4.327, 9.022], [-9.113, 4.341, 10.076], [-6.074, 4.341, 10.066], [-0.002, 4.341, 10.074], [-3.039, 4.341, 10.072], [-4.555, 1.444, 10.694], [-1.526, 1.444, 10.712], [-7.589, 1.445, 10.715], [-10.633, 1.445, 10.74], [-6.07, 0.184, 10.942], [-3.042, 0.185, 10.94], [-9.11, 0.183, 10.96], [-0.004, 0.182, 10.961], [-6.07, 2.7, 10.962], [-3.042, 2.699, 10.961], [-9.109, 2.702, 10.981], [-0.004, 2.703, 10.982], [-8.13, 4.341, 13.808], [-0.992, 4.342, 13.802], [-4.849, 4.34, 13.866], [-2.618, 1.436, 14.597], [-10.714, 1.431, 14.62], [-6.641, 1.436, 14.591], [-0.578, 2.86, 15.991], [-0.582, 5.818, 15.997], [-8.687, 2.853, 16.006], [-8.684, 5.826, 16.01], [-4.631, 2.821, 16.099], [-4.631, 5.856, 16.101], [-10.704, 4.34, 17.127], [-2.621, 4.337, 17.21], [-6.647, 4.337, 17.216], [-0.59, 1.438, 18.372], [-4.618, 1.435, 18.464], [-8.659, 1.437, 18.382], [-2.591, 2.883, 19.623], [-6.649, 2.884, 19.615], [-10.697, 2.893, 19.554], [-2.589, 5.796, 19.619], [-6.65, 5.795, 19.613], [-10.698, 5.787, 19.552], [-0.551, 4.34, 20.78], [-4.625, 4.341, 20.815], [-8.694, 4.34, 20.769], [-2.566, 1.434, 22.04], [-6.671, 1.436, 22.038], [-10.698, 1.435, 21.96]]}}, {"contact_face": "(10-10)", "contact_strains_percent": [6.8, -6.2], "area_angstrom2": 70.6, "formula": "Bi24Ga64O96Rh18", "electron_barrier_eV": 0.5, "hole_barrier_eV": 3.69, "interface_energy_J_per_m2": 0.89, "k_mesh": [4, 2, 1], "largest_force_eV_per_angstrom": 0.047, "relaxation_settled": true, "thickest_mixed_layer_angstrom": 0.0, "contact_atoms": 42, "contact_atoms_over_3.6_angstrom_from_the_semiconductors": 38, "structure_from_the_learned_potential": {"lattice_angstrom": [[6.077, 0.0, 0.0], [0.0, 11.616, 0.0], [-1.501, -2.477, 39.436]], "species": ["Rh", "Rh", "Rh", "Rh", "Rh", "Rh", "Bi", "Bi", "Bi", "Bi", "Bi", "Bi", "O", "O", "O", "O", "O", "O", "O", "O", "Ga", "Ga", "Ga", "Ga", "Ga", "Ga", "Ga", "Ga", "O", "O", "O", "O", "O", "O", "O", "O", "Ga", "Ga", "Ga", "Ga", "Ga", "Ga", "Ga", "Ga", "O", "O", "O", "O", "O", "O", "O", "O", "O", "O", "O", "O", "O", "O", "O", "O", "Ga", "Ga", "Ga", "Ga", "Ga", "Ga", "Ga", "Ga", "O", "O", "O", "O", "O", "O", "O", "O", "Ga", "Ga", "Ga", "Ga", "Ga", "Ga", "Ga", "Ga", "O", "O", "O", "O", "O", "O", "O", "O", "O", "O", "O", "O", "O", "O", "O", "O", "Ga", "Ga", "Ga", "Ga", "Ga", "Ga", "Ga", "Ga", "O", "O", "O", "O", "O", "O", "O", "O", "Ga", "Ga", "Ga", "Ga", "Ga", "Ga", "Ga", "Ga", "O", "O", "O", "O", "O", "O", "O", "O", "O", "O", "O", "O", "O", "O", "O", "O", "Ga", "Ga", "Ga", "Ga", "Ga", "Ga", "Ga", "Ga", "O", "O", "O", "O", "O", "O", "O", "O", "Ga", "Ga", "Ga", "Ga", "Ga", "Ga", "Ga", "Ga", "O", "O", "O", "O", "O", "O", "O", "O", "Bi", "Bi", "Bi", "Bi", "Bi", "Bi", "Rh", "Rh", "Rh", "Rh", "Rh", "Rh", "Bi", "Bi", "Bi", "Bi", "Bi", "Bi", "Rh", "Rh", "Rh", "Rh", "Rh", "Rh", "Bi", "Bi", "Bi", "Bi", "Bi", "Bi"], "cartesian_positions_angstrom": [[4.581, 7.323, -16.16], [1.443, 3.461, -16.151], [1.442, 7.304, -16.146], [4.58, 3.456, -16.167], [1.452, 11.136, -16.015], [4.57, 11.132, -16.033], [6.044, 5.376, -14.677], [-0.029, 1.53, -14.663], [6.053, 9.185, -14.601], [3.024, 7.031, -13.926], [3.028, 11.195, -13.849], [3.023, 3.73, -13.932], [4.565, 1.676, -11.02], [1.513, 1.676, -11.021], [1.517, 7.488, -11.008], [4.562, 7.488, -11.009], [1.517, 10.016, -10.992], [1.508, 4.208, -10.986], [4.559, 10.016, -10.99], [4.567, 4.208, -10.987], [3.038, 2.933, -10.735], [-0.0, 8.751, -10.716], [3.038, 8.752, -10.707], [-0.001, 2.937, -10.715], [1.518, 0.048, -10.083], [4.56, 0.048, -10.083], [1.517, 5.851, -10.078], [4.562, 5.851, -10.079], [3.039, 0.058, -9.041], [3.039, 5.87, -9.04], [6.077, 0.058, -9.038], [6.077, 5.872, -9.032], [3.039, 2.909, -8.845], [3.039, 8.721, -8.83], [0.0, 8.723, -8.831], [0.0, 2.908, -8.833], [1.523, 2.946, -7.802], [4.555, 2.946, -7.802], [1.519, 8.755, -7.794], [4.559, 8.755, -7.794], [3.038, 11.576, -7.06], [3.038, 5.766, -7.059], [6.077, 11.576, -7.06], [6.077, 5.763, -7.057], [1.521, 4.566, -6.977], [4.557, 4.566, -6.977], [1.52, 10.377, -6.974], [4.558, 10.377, -6.974], [4.557, 1.345, -6.882], [1.521, 1.345, -6.882], [1.52, 7.152, -6.88], [4.558, 7.152, -6.88], [0.0, 5.965, -5.058], [0.0, 0.157, -5.059], [3.039, 5.965, -5.058], [3.039, 0.157, -5.058], [0.0, 8.578, -4.931], [0.0, 2.77, -4.931], [3.038, 8.578, -4.931], [3.038, 2.77, -4.931], [1.519, 7.369, -4.864], [1.519, 1.561, -4.864], [4.557, 7.369, -4.864], [4.557, 1.561, -4.864], [0.0, 4.38, -4.054], [0.0, 10.188, -4.054], [3.038, 4.38, -4.054], [3.038, 10.188, -4.054], [1.519, 4.423, -3.02], [1.519, 10.231, -3.02], [4.557, 4.423, -3.02], [4.557, 10.231, -3.02], [1.519, 7.234, -2.931], [1.519, 1.426, -2.931], [4.557, 7.234, -2.931], [4.557, 1.426, -2.931], [3.038, 7.276, -1.897], [3.038, 1.469, -1.897], [0.0, 7.276, -1.897], [0.0, 1.469, -1.897], [1.519, 4.288, -1.087], [1.519, 10.096, -1.087], [4.557, 4.288, -1.087], [4.557, 10.096, -1.087], [3.038, 3.079, -1.02], [3.038, 8.886, -1.02], [0.0, 3.079, -1.02], [0.0, 8.886, -1.02], [3.038, 5.69, -0.913], [3.038, 11.498, -0.913], [0.0, 5.69, -0.913], [0.0, 11.498, -0.913], [1.519, 4.504, 0.913], [1.519, 10.312, 0.913], [4.557, 4.504, 0.913], [4.557, 10.312, 0.913], [1.519, 7.116, 1.02], [1.519, 1.308, 1.02], [4.557, 7.116, 1.02], [4.557, 1.308, 1.02], [3.038, 5.907, 1.087], [3.038, 0.099, 1.087], [0.0, 5.907, 1.087], [0.0, 0.099, 1.087], [1.519, 2.918, 1.897], [1.519, 8.726, 1.897], [4.557, 2.918, 1.897], [4.557, 8.726, 1.897], [3.038, 2.961, 2.931], [3.038, 8.769, 2.931], [0.0, 2.961, 2.931], [0.0, 8.769, 2.931], [3.038, 5.772, 3.02], [3.038, 11.58, 3.02], [0.0, 5.772, 3.02], [0.0, 11.58, 3.02], [4.557, 5.814, 4.054], [4.557, 0.006, 4.054], [1.519, 5.814, 4.054], [1.519, 0.006, 4.054], [3.038, 2.826, 4.864], [3.038, 8.634, 4.864], [0.0, 2.826, 4.864], [0.0, 8.634, 4.864], [4.557, 1.616, 4.931], [4.557, 7.424, 4.931], [1.519, 1.616, 4.931], [1.519, 7.424, 4.931], [4.558, 4.229, 5.058], [4.558, 10.038, 5.059], [1.519, 4.229, 5.059], [1.519, 10.038, 5.059], [6.077, 8.85, 6.881], [3.039, 8.85, 6.881], [6.076, 3.041, 6.883], [3.039, 3.041, 6.883], [3.037, 5.626, 6.978], [6.076, 5.625, 6.977], [3.039, 11.436, 6.98], [6.074, 11.436, 6.98], [1.518, 10.239, 7.058], [1.518, 4.427, 7.06], [4.556, 10.237, 7.06], [4.556, 4.427, 7.06], [6.079, 7.248, 7.796], [3.039, 7.248, 7.796], [6.076, 1.441, 7.803], [3.042, 1.441, 7.803], [1.521, 1.476, 8.834], [1.521, 7.277, 8.832], [4.559, 7.279, 8.83], [4.559, 1.475, 8.844], [1.518, 10.128, 9.034], [1.518, 4.327, 9.039], [4.556, 10.13, 9.041], [4.556, 4.326, 9.042], [3.034, 10.152, 10.081], [0.003, 10.152, 10.081], [6.077, 4.339, 10.085], [3.036, 4.339, 10.084], [1.519, 1.451, 10.717], [4.557, 7.251, 10.709], [1.519, 7.251, 10.716], [4.558, 1.454, 10.733], [3.03, 0.179, 10.988], [0.011, 0.178, 10.989], [0.002, 5.986, 10.992], [3.038, 5.985, 10.992], [0.002, 8.514, 11.007], [3.034, 8.514, 11.009], [0.004, 2.71, 11.02], [3.031, 2.71, 11.02], [4.561, 4.814, 13.845], [4.561, 0.664, 13.933], [4.565, 8.977, 13.926], [1.52, 6.808, 14.605], [1.519, 2.844, 14.656], [1.515, 10.624, 14.66], [2.994, 4.856, 16.017], [0.036, 4.858, 16.022], [0.047, 0.917, 16.16], [2.982, 0.915, 16.156], [2.979, 8.703, 16.145], [0.051, 8.692, 16.153], [4.555, 10.61, 17.388], [4.554, 2.899, 17.26], [4.548, 6.757, 17.315], [1.522, 0.93, 18.501], [1.522, 4.839, 18.402], [1.528, 8.698, 18.49], [6.069, 2.911, 19.661], [6.071, 6.761, 19.702], [6.078, 10.604, 19.765], [3.038, 2.914, 19.672], [3.032, 6.756, 19.722], [3.029, 10.611, 19.78], [4.563, 0.971, 20.935], [4.564, 4.819, 20.943], [4.56, 8.672, 21.027], [1.516, 2.907, 22.051], [1.503, 6.763, 22.102], [1.509, 10.612, 22.171]]}, "structure_relaxed_in_r2scan": {"lattice_angstrom": [[6.077, 0.0, 0.0], [0.0, 11.616, 0.0], [-1.479, -2.502, 39.332]], "species": ["Rh", "Rh", "Rh", "Rh", "Rh", "Rh", "Bi", "Bi", "Bi", "Bi", "Bi", "Bi", "O", "O", "O", "O", "O", "O", "O", "O", "Ga", "Ga", "Ga", "Ga", "Ga", "Ga", "Ga", "Ga", "O", "O", "O", "O", "O", "O", "O", "O", "Ga", "Ga", "Ga", "Ga", "Ga", "Ga", "Ga", "Ga", "O", "O", "O", "O", "O", "O", "O", "O", "O", "O", "O", "O", "O", "O", "O", "O", "Ga", "Ga", "Ga", "Ga", "Ga", "Ga", "Ga", "Ga", "O", "O", "O", "O", "O", "O", "O", "O", "Ga", "Ga", "Ga", "Ga", "Ga", "Ga", "Ga", "Ga", "O", "O", "O", "O", "O", "O", "O", "O", "O", "O", "O", "O", "O", "O", "O", "O", "Ga", "Ga", "Ga", "Ga", "Ga", "Ga", "Ga", "Ga", "O", "O", "O", "O", "O", "O", "O", "O", "Ga", "Ga", "Ga", "Ga", "Ga", "Ga", "Ga", "Ga", "O", "O", "O", "O", "O", "O", "O", "O", "O", "O", "O", "O", "O", "O", "O", "O", "Ga", "Ga", "Ga", "Ga", "Ga", "Ga", "Ga", "Ga", "O", "O", "O", "O", "O", "O", "O", "O", "Ga", "Ga", "Ga", "Ga", "Ga", "Ga", "Ga", "Ga", "O", "O", "O", "O", "O", "O", "O", "O", "Bi", "Bi", "Bi", "Bi", "Bi", "Bi", "Rh", "Rh", "Rh", "Rh", "Rh", "Rh", "Bi", "Bi", "Bi", "Bi", "Bi", "Bi", "Rh", "Rh", "Rh", "Rh", "Rh", "Rh", "Bi", "Bi", "Bi", "Bi", "Bi", "Bi"], "cartesian_positions_angstrom": [[4.497, 7.147, -16.162], [1.364, 3.326, -16.004], [1.294, 7.331, -15.96], [4.512, 3.654, -16.295], [1.406, 11.311, -15.994], [4.524, 11.119, -16.594], [6.05, 5.332, -14.534], [-0.38, 1.484, -14.866], [5.821, 9.332, -14.798], [3.024, 6.944, -13.894], [3.25, 11.182, -14.09], [3.069, 3.823, -13.948], [4.576, 1.68, -10.967], [1.52, 1.68, -10.98], [1.518, 7.491, -10.958], [4.574, 7.492, -10.95], [1.527, 10.012, -10.961], [1.514, 4.207, -10.944], [4.567, 10.009, -10.938], [4.584, 4.205, -10.924], [3.05, 2.936, -10.75], [0.008, 8.753, -10.701], [3.047, 8.748, -10.71], [0.009, 2.936, -10.697], [1.525, 0.046, -10.08], [4.566, 0.046, -10.071], [1.522, 5.85, -10.063], [4.57, 5.851, -10.058], [3.042, 0.056, -9.018], [3.043, 5.868, -9.01], [6.087, 0.054, -9.015], [6.086, 5.869, -8.998], [3.043, 2.914, -8.836], [3.042, 8.725, -8.813], [0.009, 8.729, -8.806], [0.01, 2.91, -8.806], [1.534, 2.948, -7.799], [4.557, 2.948, -7.805], [1.527, 8.757, -7.787], [4.562, 8.758, -7.793], [3.043, 11.574, -7.058], [3.043, 5.764, -7.055], [6.082, 11.573, -7.059], [6.082, 5.759, -7.051], [1.528, 4.562, -6.948], [4.56, 4.562, -6.952], [1.525, 10.375, -6.946], [4.562, 10.375, -6.951], [4.559, 1.345, -6.867], [1.526, 1.344, -6.864], [1.524, 7.151, -6.859], [4.56, 7.152, -6.862], [0.002, 5.97, -5.037], [0.002, 0.164, -5.038], [3.041, 5.971, -5.035], [3.041, 0.164, -5.036], [0.0, 8.578, -4.931], [0.0, 2.77, -4.931], [3.038, 8.578, -4.931], [3.038, 2.77, -4.931], [1.519, 7.369, -4.864], [1.519, 1.561, -4.864], [4.557, 7.369, -4.864], [4.557, 1.561, -4.864], [0.0, 4.38, -4.054], [0.0, 10.188, -4.054], [3.038, 4.38, -4.054], [3.038, 10.188, -4.054], [1.519, 4.423, -3.02], [1.519, 10.231, -3.02], [4.557, 4.423, -3.02], [4.557, 10.231, -3.02], [1.519, 7.234, -2.931], [1.519, 1.426, -2.931], [4.557, 7.234, -2.931], [4.557, 1.426, -2.931], [3.038, 7.276, -1.897], [3.038, 1.469, -1.897], [0.0, 7.276, -1.897], [0.0, 1.469, -1.897], [1.519, 4.288, -1.087], [1.519, 10.096, -1.087], [4.557, 4.288, -1.087], [4.557, 10.096, -1.087], [3.038, 3.079, -1.02], [3.038, 8.886, -1.02], [0.0, 3.079, -1.02], [0.0, 8.886, -1.02], [3.038, 5.69, -0.913], [3.038, 11.498, -0.913], [0.0, 5.69, -0.913], [0.0, 11.498, -0.913], [1.519, 4.504, 0.913], [1.519, 10.312, 0.913], [4.557, 4.504, 0.913], [4.557, 10.312, 0.913], [1.519, 7.116, 1.02], [1.519, 1.308, 1.02], [4.557, 7.116, 1.02], [4.557, 1.308, 1.02], [3.038, 5.907, 1.087], [3.038, 0.099, 1.087], [0.0, 5.907, 1.087], [0.0, 0.099, 1.087], [1.519, 2.918, 1.897], [1.519, 8.726, 1.897], [4.557, 2.918, 1.897], [4.557, 8.726, 1.897], [3.038, 2.961, 2.931], [3.038, 8.769, 2.931], [0.0, 2.961, 2.931], [0.0, 8.769, 2.931], [3.038, 5.772, 3.02], [3.038, 11.58, 3.02], [0.0, 5.772, 3.02], [0.0, 11.58, 3.02], [4.557, 5.814, 4.054], [4.557, 0.006, 4.054], [1.519, 5.814, 4.054], [1.519, 0.006, 4.054], [3.038, 2.826, 4.864], [3.038, 8.634, 4.864], [0.0, 2.826, 4.864], [0.0, 8.634, 4.864], [4.557, 1.616, 4.931], [4.557, 7.424, 4.931], [1.519, 1.616, 4.931], [1.519, 7.424, 4.931], [4.56, 4.223, 5.037], [4.56, 10.032, 5.037], [1.52, 4.223, 5.039], [1.521, 10.032, 5.038], [6.08, 8.849, 6.862], [3.044, 8.852, 6.86], [6.078, 3.042, 6.867], [3.045, 3.041, 6.865], [3.044, 5.628, 6.947], [6.081, 5.626, 6.952], [3.047, 11.439, 6.948], [6.079, 11.44, 6.953], [1.524, 10.243, 7.052], [1.525, 4.428, 7.06], [4.563, 10.238, 7.056], [4.562, 4.428, 7.06], [6.082, 7.244, 7.794], [3.046, 7.245, 7.788], [6.076, 1.438, 7.805], [3.053, 1.437, 7.799], [1.529, 1.475, 8.807], [1.528, 7.273, 8.808], [4.561, 7.277, 8.814], [4.563, 1.471, 8.836], [1.53, 10.132, 9.0], [1.53, 4.332, 9.016], [4.563, 10.132, 9.012], [4.562, 4.33, 9.019], [3.042, 10.151, 10.066], [0.013, 10.15, 10.059], [6.085, 4.339, 10.072], [3.045, 4.34, 10.081], [1.529, 1.449, 10.698], [4.567, 7.252, 10.711], [1.528, 7.249, 10.702], [4.57, 1.449, 10.749], [3.035, 0.179, 10.946], [0.027, 0.18, 10.926], [0.01, 5.993, 10.939], [3.047, 5.99, 10.962], [0.017, 8.509, 10.952], [3.04, 8.509, 10.962], [0.019, 2.705, 10.968], [3.039, 2.705, 10.981], [4.806, 4.827, 14.115], [4.621, 0.57, 13.967], [4.575, 9.066, 13.915], [1.299, 6.675, 14.82], [1.172, 2.908, 14.888], [1.524, 10.677, 14.558], [2.96, 4.697, 16.017], [0.002, 4.888, 16.619], [-0.012, 0.74, 16.317], [2.918, 1.066, 16.026], [2.847, 8.676, 15.982], [-0.028, 8.856, 16.183], [4.222, 10.615, 17.289], [4.498, 2.81, 17.36], [4.368, 6.834, 17.292], [1.662, 0.993, 18.511], [1.873, 4.816, 18.564], [1.513, 8.631, 18.409], [6.045, 3.047, 19.558], [6.059, 6.554, 19.445], [6.045, 10.68, 19.324], [3.01, 2.824, 20.025], [3.02, 6.953, 19.908], [3.005, 10.457, 19.793], [4.703, 0.895, 20.842], [4.554, 4.875, 20.943], [4.912, 8.69, 20.791], [1.188, 2.89, 22.062], [1.334, 6.671, 22.063], [1.466, 10.696, 21.995]]}}, {"contact_face": "(10-11)", "contact_strains_percent": [2.3, -6.8], "area_angstrom2": 52.9, "formula": "Bi20Ga48O72Rh14", "electron_barrier_eV": 0.74, "hole_barrier_eV": 3.44, "interface_energy_J_per_m2": 0.99, "k_mesh": [4, 4, 1], "largest_force_eV_per_angstrom": 0.094, "relaxation_settled": true, "thickest_mixed_layer_angstrom": 0.0, "contact_atoms": 34, "contact_atoms_over_3.6_angstrom_from_the_semiconductors": 26, "structure_from_the_learned_potential": {"lattice_angstrom": [[3.038, 5.808, 0.0], [-6.077, 5.808, 0.0], [-2.151, 1.231, 40.411]], "species": ["Bi", "Bi", "Rh", "Rh", "Bi", "Bi", "Bi", "Bi", "O", "O", "O", "O", "O", "O", "Ga", "Ga", "Ga", "Ga", "Ga", "Ga", "O", "O", "O", "O", "O", "O", "Ga", "Ga", "Ga", "Ga", "Ga", "Ga", "O", "O", "O", "O", "O", "O", "O", "O", "O", "O", "O", "O", "Ga", "Ga", "Ga", "Ga", "Ga", "Ga", "O", "O", "O", "O", "O", "O", "Ga", "Ga", "Ga", "Ga", "Ga", "Ga", "O", "O", "O", "O", "O", "O", "O", "O", "O", "O", "O", "O", "Ga", "Ga", "Ga", "Ga", "Ga", "Ga", "O", "O", "O", "O", "O", "O", "Ga", "Ga", "Ga", "Ga", "Ga", "Ga", "O", "O", "O", "O", "O", "O", "O", "O", "O", "O", "O", "O", "Ga", "Ga", "Ga", "Ga", "Ga", "Ga", "O", "O", "O", "O", "O", "O", "Ga", "Ga", "Ga", "Ga", "Ga", "Ga", "O", "O", "O", "O", "O", "O", "Bi", "Bi", "Bi", "Bi", "Rh", "Rh", "Bi", "Rh", "Rh", "Bi", "Bi", "Bi", "Rh", "Rh", "Bi", "Bi", "Rh", "Rh", "Bi", "Bi", "Rh", "Rh", "Bi", "Bi", "Rh", "Rh"], "cartesian_positions_angstrom": [[-3.805, 4.907, -16.884], [-0.706, 2.038, -16.8], [0.644, 6.304, -15.405], [-2.439, 9.217, -15.391], [-3.79, 7.154, -14.324], [-1.453, 5.006, -14.306], [2.661, 5.397, -13.863], [-0.326, 8.357, -13.894], [-1.536, 7.478, -11.022], [-1.505, 1.678, -11.01], [-4.558, 7.495, -11.016], [1.517, 4.212, -11.014], [-1.504, 4.211, -10.992], [-1.53, 10.019, -10.988], [-3.036, 2.944, -10.744], [-3.041, 8.752, -10.712], [-0.001, 2.939, -10.705], [1.521, 5.853, -10.083], [-1.52, 5.851, -10.079], [-4.558, 5.857, -10.084], [0.002, 5.866, -9.042], [-3.04, 5.868, -9.04], [0.0, 0.059, -9.039], [-3.037, 2.911, -8.852], [-3.041, 8.722, -8.834], [0.005, 2.916, -8.829], [-1.514, 8.754, -7.807], [-1.523, 2.945, -7.804], [1.522, 2.948, -7.788], [-0.001, 5.767, -7.059], [-3.038, 5.766, -7.059], [-3.038, 11.574, -7.058], [-1.52, 4.567, -6.984], [-4.556, 4.566, -6.982], [1.52, 4.57, -6.974], [-1.517, 7.154, -6.886], [1.518, 7.153, -6.884], [-4.557, 7.15, -6.881], [-3.036, 5.965, -5.06], [0.0, 0.158, -5.059], [-0.0, 5.965, -5.06], [-3.038, 8.578, -4.931], [0.0, 2.77, -4.931], [0.0, 8.578, -4.931], [-1.519, 7.369, -4.864], [-4.557, 7.369, -4.864], [-1.519, 1.561, -4.864], [-3.038, 4.38, -4.054], [-3.038, 10.188, -4.054], [0.0, 4.38, -4.054], [-1.519, 4.423, -3.02], [-4.557, 4.423, -3.02], [1.519, 4.423, -3.02], [-1.519, 7.234, -2.931], [-4.557, 7.234, -2.931], [1.519, 7.234, -2.931], [0.0, 7.276, -1.897], [-3.038, 7.276, -1.897], [0.0, 1.469, -1.897], [-1.519, 4.288, -1.087], [-1.519, 10.096, -1.087], [1.519, 4.288, -1.087], [0.0, 3.079, -1.02], [-3.038, 3.079, -1.02], [-3.038, 8.886, -1.02], [0.0, 5.69, -0.913], [-3.038, 5.69, -0.913], [-3.038, 11.498, -0.913], [-1.519, 4.504, 0.913], [-4.557, 4.504, 0.913], [1.519, 4.504, 0.913], [-1.519, 7.116, 1.02], [-4.557, 7.116, 1.02], [1.519, 7.116, 1.02], [0.0, 5.907, 1.087], [-3.038, 5.907, 1.087], [0.0, 0.099, 1.087], [-1.519, 2.918, 1.897], [-1.519, 8.726, 1.897], [1.519, 2.918, 1.897], [0.0, 2.961, 2.931], [-3.038, 2.961, 2.931], [-3.038, 8.769, 2.931], [0.0, 5.772, 3.02], [-3.038, 5.772, 3.02], [-3.038, 11.58, 3.02], [1.519, 5.814, 4.054], [-1.519, 5.814, 4.054], [-4.557, 5.814, 4.054], [0.0, 2.826, 4.864], [0.0, 8.634, 4.864], [-3.038, 8.634, 4.864], [-4.557, 7.424, 4.931], [-1.519, 1.616, 4.931], [-1.519, 7.424, 4.931], [1.52, 4.23, 5.061], [-1.52, 4.229, 5.061], [-1.52, 10.038, 5.061], [-3.038, 3.044, 6.882], [0.002, 3.041, 6.885], [-3.039, 8.848, 6.887], [-0.001, 5.624, 6.977], [-3.039, 11.434, 6.987], [-3.04, 5.627, 6.984], [-1.521, 4.428, 7.059], [-4.559, 4.428, 7.059], [1.518, 4.427, 7.06], [-0.001, 7.248, 7.79], [0.006, 1.441, 7.804], [-3.041, 7.248, 7.807], [1.516, 7.276, 8.829], [-1.515, 7.278, 8.835], [-4.557, 7.28, 8.851], [-1.52, 4.325, 9.04], [-1.517, 10.13, 9.041], [1.516, 4.325, 9.043], [-3.038, 10.151, 10.08], [-3.037, 4.338, 10.086], [-0.002, 4.341, 10.086], [1.518, 7.254, 10.706], [-1.518, 7.252, 10.714], [-4.56, 7.251, 10.742], [-3.027, 5.983, 10.99], [-0.014, 0.174, 10.993], [0.001, 5.982, 11.015], [-0.015, 2.706, 11.009], [-0.001, 8.508, 11.016], [-3.023, 8.523, 11.023], [-4.246, 7.62, 13.898], [-1.154, 4.774, 13.859], [-3.111, 10.961, 14.296], [-0.783, 8.823, 14.318], [-2.131, 6.761, 15.387], [0.859, 3.868, 15.401], [-0.823, 2.324, 16.797], [2.551, 5.454, 17.035], [-0.534, 8.384, 17.068], [-3.798, 5.263, 16.881], [-3.265, 8.604, 17.306], [-0.205, 5.702, 17.251], [-1.896, 4.103, 18.662], [-5.012, 7.053, 18.667], [2.401, 5.454, 19.958], [-0.63, 8.358, 19.945], [-0.32, 5.698, 20.206], [-3.357, 8.601, 20.201], [-0.012, 3.039, 20.459], [-3.042, 5.943, 20.448], [-1.713, 10.159, 21.738], [1.247, 7.302, 21.744], [-0.434, 5.7, 23.158], [-3.452, 8.603, 23.1], [-3.188, 5.944, 23.36], [-0.107, 3.016, 23.334]]}, "structure_relaxed_in_r2scan": {"lattice_angstrom": [[3.038, 5.808, 0.0], [-6.077, 5.808, 0.0], [-2.218, 1.118, 40.41]], "species": ["Bi", "Bi", "Rh", "Rh", "Bi", "Bi", "Bi", "Bi", "O", "O", "O", "O", "O", "O", "Ga", "Ga", "Ga", "Ga", "Ga", "Ga", "O", "O", "O", "O", "O", "O", "Ga", "Ga", "Ga", "Ga", "Ga", "Ga", "O", "O", "O", "O", "O", "O", "O", "O", "O", "O", "O", "O", "Ga", "Ga", "Ga", "Ga", "Ga", "Ga", "O", "O", "O", "O", "O", "O", "Ga", "Ga", "Ga", "Ga", "Ga", "Ga", "O", "O", "O", "O", "O", "O", "O", "O", "O", "O", "O", "O", "Ga", "Ga", "Ga", "Ga", "Ga", "Ga", "O", "O", "O", "O", "O", "O", "Ga", "Ga", "Ga", "Ga", "Ga", "Ga", "O", "O", "O", "O", "O", "O", "O", "O", "O", "O", "O", "O", "Ga", "Ga", "Ga", "Ga", "Ga", "Ga", "O", "O", "O", "O", "O", "O", "Ga", "Ga", "Ga", "Ga", "Ga", "Ga", "O", "O", "O", "O", "O", "O", "Bi", "Bi", "Bi", "Bi", "Rh", "Rh", "Bi", "Rh", "Rh", "Bi", "Bi", "Bi", "Rh", "Rh", "Bi", "Bi", "Rh", "Rh", "Bi", "Bi", "Rh", "Rh", "Bi", "Bi", "Rh", "Rh"], "cartesian_positions_angstrom": [[-3.767, 4.982, -16.958], [-0.653, 2.113, -16.842], [0.75, 6.375, -15.378], [-2.362, 9.299, -15.408], [-3.757, 7.248, -14.384], [-1.416, 5.1, -14.331], [2.769, 5.456, -13.857], [-0.237, 8.428, -13.905], [-1.56, 7.464, -10.952], [-1.495, 1.663, -10.961], [-4.564, 7.482, -10.962], [1.509, 4.188, -10.95], [-1.501, 4.196, -10.945], [-1.548, 10.004, -10.94], [-3.045, 2.922, -10.798], [-3.048, 8.734, -10.694], [-0.003, 2.927, -10.69], [1.517, 5.838, -10.068], [-1.527, 5.833, -10.057], [-4.568, 5.84, -10.068], [-0.0, 5.853, -9.008], [-3.051, 5.853, -9.006], [-0.007, 0.046, -9.002], [-3.043, 2.907, -8.862], [-3.051, 8.719, -8.802], [0.002, 2.908, -8.8], [-1.509, 8.751, -7.818], [-1.539, 2.942, -7.816], [1.514, 2.946, -7.774], [-0.006, 5.761, -7.056], [-3.042, 5.757, -7.056], [-3.041, 11.564, -7.053], [-1.527, 4.556, -6.956], [-4.558, 4.552, -6.949], [1.514, 4.563, -6.933], [-1.518, 7.151, -6.867], [1.511, 7.152, -6.863], [-4.56, 7.144, -6.855], [-3.037, 5.971, -5.036], [-0.002, 0.163, -5.035], [-0.004, 5.971, -5.034], [-3.038, 8.578, -4.931], [0.0, 2.77, -4.931], [0.0, 8.578, -4.931], [-1.519, 7.369, -4.864], [-4.557, 7.369, -4.864], [-1.519, 1.561, -4.864], [-3.038, 4.38, -4.054], [-3.038, 10.188, -4.054], [0.0, 4.38, -4.054], [-1.519, 4.423, -3.02], [-4.557, 4.423, -3.02], [1.519, 4.423, -3.02], [-1.519, 7.234, -2.931], [-4.557, 7.234, -2.931], [1.519, 7.234, -2.931], [0.0, 7.276, -1.897], [-3.038, 7.276, -1.897], [0.0, 1.469, -1.897], [-1.519, 4.288, -1.087], [-1.519, 10.096, -1.087], [1.519, 4.288, -1.087], [0.0, 3.079, -1.02], [-3.038, 3.079, -1.02], [-3.038, 8.886, -1.02], [0.0, 5.69, -0.913], [-3.038, 5.69, -0.913], [-3.038, 11.498, -0.913], [-1.519, 4.504, 0.913], [-4.557, 4.504, 0.913], [1.519, 4.504, 0.913], [-1.519, 7.116, 1.02], [-4.557, 7.116, 1.02], [1.519, 7.116, 1.02], [0.0, 5.907, 1.087], [-3.038, 5.907, 1.087], [0.0, 0.099, 1.087], [-1.519, 2.918, 1.897], [-1.519, 8.726, 1.897], [1.519, 2.918, 1.897], [0.0, 2.961, 2.931], [-3.038, 2.961, 2.931], [-3.038, 8.769, 2.931], [0.0, 5.772, 3.02], [-3.038, 5.772, 3.02], [-3.038, 11.58, 3.02], [1.519, 5.814, 4.054], [-1.519, 5.814, 4.054], [-4.557, 5.814, 4.054], [0.0, 2.826, 4.864], [0.0, 8.634, 4.864], [-3.038, 8.634, 4.864], [-4.557, 7.424, 4.931], [-1.519, 1.616, 4.931], [-1.519, 7.424, 4.931], [1.524, 4.224, 5.035], [-1.517, 4.224, 5.036], [-1.52, 10.032, 5.036], [-3.034, 3.05, 6.855], [0.008, 3.041, 6.863], [-3.039, 8.851, 6.867], [0.006, 5.631, 6.933], [-3.03, 11.445, 6.956], [-3.036, 5.641, 6.949], [-1.515, 4.438, 7.054], [-4.552, 4.437, 7.056], [1.526, 4.433, 7.056], [0.006, 7.248, 7.774], [0.022, 1.444, 7.815], [-3.047, 7.25, 7.818], [1.519, 7.285, 8.8], [-1.505, 7.282, 8.802], [-4.552, 7.286, 8.862], [-1.511, 4.34, 9.002], [-1.505, 10.149, 9.006], [1.522, 4.34, 9.009], [-3.028, 10.169, 10.058], [-3.026, 4.353, 10.068], [0.004, 4.356, 10.069], [1.525, 7.268, 10.69], [-1.507, 7.268, 10.694], [-4.548, 7.271, 10.797], [-3.007, 5.998, 10.941], [-0.016, 0.19, 10.946], [0.013, 6.006, 10.95], [-0.021, 2.723, 10.961], [0.009, 8.52, 10.962], [-2.995, 8.537, 10.952], [-4.301, 7.594, 13.908], [-1.231, 4.756, 13.857], [-3.119, 10.922, 14.328], [-0.779, 8.774, 14.381], [-2.172, 6.725, 15.407], [0.792, 3.843, 15.378], [-0.843, 2.301, 16.845], [2.541, 5.435, 17.043], [-0.56, 8.348, 17.102], [-3.806, 5.241, 16.961], [-3.308, 8.588, 17.316], [-0.21, 5.674, 17.25], [-1.896, 4.083, 18.7], [-5.048, 7.057, 18.713], [2.38, 5.417, 19.932], [-0.644, 8.321, 19.912], [-0.333, 5.675, 20.192], [-3.374, 8.578, 20.202], [-0.028, 3.027, 20.499], [-3.048, 5.93, 20.48], [-1.7, 10.096, 21.698], [1.22, 7.261, 21.708], [-0.462, 5.667, 23.156], [-3.441, 8.562, 23.092], [-3.213, 5.905, 23.366], [-0.114, 2.993, 23.307]]}}, {"contact_face": "(10-11)", "contact_strains_percent": [2.3, -6.8], "area_angstrom2": 52.9, "formula": "Bi20Ga48O72Rh15", "electron_barrier_eV": 0.87, "hole_barrier_eV": 3.32, "interface_energy_J_per_m2": 1.04, "rough_electron_barriers_at_the_semiconductors_upper_and_lower_faces_from_the_field_in_its_middle_eV": [0.94, 0.79], "k_mesh": [4, 4, 1], "largest_force_eV_per_angstrom": 0.096, "relaxation_settled": true, "thickest_mixed_layer_angstrom": 0.0, "contact_atoms": 35, "contact_atoms_over_3.6_angstrom_from_the_semiconductors": 27, "structure_from_the_learned_potential": {"lattice_angstrom": [[3.038, 5.808, 0.0], [-6.077, 5.808, 0.0], [-0.662, -4.027, 40.507]], "species": ["Bi", "Bi", "Rh", "Rh", "Bi", "Bi", "Bi", "Bi", "O", "O", "O", "O", "O", "O", "Ga", "Ga", "Ga", "Ga", "Ga", "Ga", "O", "O", "O", "O", "O", "O", "Ga", "Ga", "Ga", "Ga", "Ga", "Ga", "O", "O", "O", "O", "O", "O", "O", "O", "O", "O", "O", "O", "Ga", "Ga", "Ga", "Ga", "Ga", "Ga", "O", "O", "O", "O", "O", "O", "Ga", "Ga", "Ga", "Ga", "Ga", "Ga", "O", "O", "O", "O", "O", "O", "O", "O", "O", "O", "O", "O", "Ga", "Ga", "Ga", "Ga", "Ga", "Ga", "O", "O", "O", "O", "O", "O", "Ga", "Ga", "Ga", "Ga", "Ga", "Ga", "O", "O", "O", "O", "O", "O", "O", "O", "O", "O", "O", "O", "Ga", "Ga", "Ga", "Ga", "Ga", "Ga", "O", "O", "O", "O", "O", "O", "Ga", "Ga", "Ga", "Ga", "Ga", "Ga", "O", "O", "O", "O", "O", "O", "Bi", "Bi", "Bi", "Bi", "Rh", "Rh", "Rh", "Bi", "Rh", "Rh", "Bi", "Bi", "Bi", "Rh", "Rh", "Bi", "Bi", "Rh", "Rh", "Bi", "Bi", "Rh", "Rh", "Bi", "Bi", "Rh", "Rh"], "cartesian_positions_angstrom": [[0.835, 3.979, -16.904], [-2.251, 6.854, -16.809], [-0.561, 8.387, -15.392], [2.492, 5.487, -15.417], [-1.481, 3.884, -14.33], [0.834, 1.713, -14.357], [-2.616, 9.288, -13.904], [0.414, 6.352, -13.87], [-1.517, 1.679, -11.035], [-4.568, 7.487, -11.013], [-1.509, 7.489, -11.008], [-1.507, 10.023, -10.995], [-1.521, 4.206, -10.989], [1.509, 4.21, -10.992], [-3.043, 8.744, -10.737], [-3.039, 2.944, -10.71], [-0.0, 2.946, -10.707], [1.52, 5.854, -10.085], [-1.515, 5.855, -10.081], [-4.555, 5.857, -10.079], [-0.001, 0.061, -9.043], [-3.035, 5.87, -9.041], [0.004, 5.87, -9.039], [-3.039, 8.722, -8.847], [-3.035, 2.912, -8.833], [-0.003, 2.911, -8.83], [-1.523, 8.754, -7.804], [1.523, 2.947, -7.801], [-1.52, 2.948, -7.79], [-3.038, 11.575, -7.06], [-3.038, 5.768, -7.059], [0.0, 5.768, -7.057], [-4.558, 4.568, -6.985], [1.52, 4.568, -6.981], [-1.518, 4.571, -6.976], [-4.556, 7.152, -6.886], [-1.52, 7.155, -6.885], [1.52, 7.152, -6.882], [-3.039, 5.965, -5.06], [0.002, 0.156, -5.061], [0.0, 5.965, -5.06], [-3.038, 8.578, -4.931], [0.0, 2.77, -4.931], [0.0, 8.578, -4.931], [-1.519, 7.369, -4.864], [-4.557, 7.369, -4.864], [-1.519, 1.561, -4.864], [-3.038, 4.38, -4.054], [-3.038, 10.188, -4.054], [0.0, 4.38, -4.054], [-1.519, 4.423, -3.02], [-4.557, 4.423, -3.02], [1.519, 4.423, -3.02], [-1.519, 7.234, -2.931], [-4.557, 7.234, -2.931], [1.519, 7.234, -2.931], [0.0, 7.276, -1.897], [-3.038, 7.276, -1.897], [0.0, 1.469, -1.897], [-1.519, 4.288, -1.087], [-1.519, 10.096, -1.087], [1.519, 4.288, -1.087], [0.0, 3.079, -1.02], [-3.038, 3.079, -1.02], [-3.038, 8.886, -1.02], [0.0, 5.69, -0.913], [-3.038, 5.69, -0.913], [-3.038, 11.498, -0.913], [-1.519, 4.504, 0.913], [-4.557, 4.504, 0.913], [1.519, 4.504, 0.913], [-1.519, 7.116, 1.02], [-4.557, 7.116, 1.02], [1.519, 7.116, 1.02], [0.0, 5.907, 1.087], [-3.038, 5.907, 1.087], [0.0, 0.099, 1.087], [-1.519, 2.918, 1.897], [-1.519, 8.726, 1.897], [1.519, 2.918, 1.897], [0.0, 2.961, 2.931], [-3.038, 2.961, 2.931], [-3.038, 8.769, 2.931], [0.0, 5.772, 3.02], [-3.038, 5.772, 3.02], [-3.038, 11.58, 3.02], [1.519, 5.814, 4.054], [-1.519, 5.814, 4.054], [-4.557, 5.814, 4.054], [0.0, 2.826, 4.864], [0.0, 8.634, 4.864], [-3.038, 8.634, 4.864], [-4.557, 7.424, 4.931], [-1.519, 1.616, 4.931], [-1.519, 7.424, 4.931], [1.518, 4.23, 5.06], [-1.519, 4.23, 5.06], [-1.518, 10.038, 5.059], [-0.001, 3.044, 6.88], [-3.035, 8.85, 6.879], [-3.036, 3.041, 6.884], [-3.04, 11.437, 6.976], [-3.036, 5.628, 6.98], [0.0, 5.631, 6.982], [1.518, 4.43, 7.058], [-4.558, 4.43, 7.057], [-1.519, 4.43, 7.059], [-0.002, 1.442, 7.797], [-3.03, 7.251, 7.798], [0.005, 7.251, 7.811], [-4.556, 7.282, 8.827], [1.525, 7.283, 8.848], [-1.518, 7.282, 8.846], [1.52, 4.321, 9.034], [-1.522, 10.131, 9.034], [-1.518, 4.325, 9.038], [-3.04, 4.341, 10.076], [-3.039, 10.151, 10.079], [0.002, 4.339, 10.078], [-4.555, 7.253, 10.704], [1.523, 7.253, 10.74], [-1.52, 7.255, 10.736], [0.009, 5.981, 10.988], [0.009, 0.179, 10.989], [-3.048, 5.983, 10.985], [-3.051, 8.52, 11.015], [0.006, 8.521, 11.012], [0.006, 2.71, 11.024], [-1.694, 7.0, 13.901], [1.238, 4.0, 13.854], [-2.431, 3.589, 14.294], [-5.388, 6.324, 14.362], [1.078, 6.747, 14.238], [-3.615, 8.03, 15.517], [-0.605, 5.096, 15.579], [-1.923, 9.572, 16.863], [-2.245, 3.544, 17.125], [-5.238, 6.422, 17.146], [1.144, 6.689, 16.93], [-2.519, 6.212, 17.386], [0.529, 3.288, 17.355], [2.248, 4.872, 18.734], [-0.796, 7.778, 18.728], [-2.103, 3.543, 20.026], [-5.148, 6.436, 20.06], [0.625, 3.292, 20.265], [-2.422, 6.205, 20.272], [0.298, 5.948, 20.546], [-2.711, 8.869, 20.508], [-3.98, 4.599, 21.826], [-1.026, 1.746, 21.818], [0.709, 3.295, 23.186], [-2.301, 6.201, 23.237], [-2.632, 8.884, 23.394], [0.445, 5.958, 23.444]]}, "structure_relaxed_in_r2scan": {"lattice_angstrom": [[3.038, 5.808, 0.0], [-6.077, 5.808, 0.0], [-0.599, -3.915, 40.515]], "species": ["Bi", "Bi", "Rh", "Rh", "Bi", "Bi", "Bi", "Bi", "O", "O", "O", "O", "O", "O", "Ga", "Ga", "Ga", "Ga", "Ga", "Ga", "O", "O", "O", "O", "O", "O", "Ga", "Ga", "Ga", "Ga", "Ga", "Ga", "O", "O", "O", "O", "O", "O", "O", "O", "O", "O", "O", "O", "Ga", "Ga", "Ga", "Ga", "Ga", "Ga", "O", "O", "O", "O", "O", "O", "Ga", "Ga", "Ga", "Ga", "Ga", "Ga", "O", "O", "O", "O", "O", "O", "O", "O", "O", "O", "O", "O", "Ga", "Ga", "Ga", "Ga", "Ga", "Ga", "O", "O", "O", "O", "O", "O", "Ga", "Ga", "Ga", "Ga", "Ga", "Ga", "O", "O", "O", "O", "O", "O", "O", "O", "O", "O", "O", "O", "Ga", "Ga", "Ga", "Ga", "Ga", "Ga", "O", "O", "O", "O", "O", "O", "Ga", "Ga", "Ga", "Ga", "Ga", "Ga", "O", "O", "O", "O", "O", "O", "Bi", "Bi", "Bi", "Bi", "Rh", "Rh", "Rh", "Bi", "Rh", "Rh", "Bi", "Bi", "Bi", "Rh", "Rh", "Bi", "Bi", "Rh", "Rh", "Bi", "Bi", "Rh", "Rh", "Bi", "Bi", "Rh", "Rh"], "cartesian_positions_angstrom": [[0.779, 3.91, -16.978], [-2.302, 6.776, -16.873], [-0.701, 8.358, -15.379], [2.447, 5.361, -15.422], [-1.52, 3.773, -14.335], [0.816, 1.589, -14.444], [-2.734, 9.202, -13.847], [0.341, 6.303, -13.95], [-1.512, 1.692, -10.969], [-4.576, 7.495, -10.973], [-1.483, 7.492, -10.965], [-1.473, 10.035, -10.933], [-1.511, 4.211, -10.937], [1.494, 4.223, -10.944], [-3.03, 8.76, -10.807], [-3.027, 2.952, -10.69], [0.004, 2.951, -10.693], [1.522, 5.862, -10.064], [-1.508, 5.862, -10.065], [-4.546, 5.87, -10.062], [0.005, 0.068, -9.012], [-3.026, 5.88, -9.007], [0.007, 5.874, -9.0], [-3.034, 8.732, -8.869], [-3.025, 2.918, -8.801], [-0.001, 2.919, -8.803], [-1.53, 8.757, -7.82], [1.541, 2.95, -7.819], [-1.513, 2.953, -7.774], [-3.033, 11.573, -7.059], [-3.036, 5.767, -7.057], [0.006, 5.764, -7.054], [-4.557, 4.564, -6.962], [1.528, 4.562, -6.956], [-1.515, 4.571, -6.938], [-4.549, 7.158, -6.868], [-1.521, 7.16, -6.865], [1.524, 7.15, -6.856], [-3.039, 5.971, -5.037], [0.005, 0.163, -5.038], [0.002, 5.971, -5.037], [-3.038, 8.578, -4.931], [0.0, 2.77, -4.931], [0.0, 8.578, -4.931], [-1.519, 7.369, -4.864], [-4.557, 7.369, -4.864], [-1.519, 1.561, -4.864], [-3.038, 4.38, -4.054], [-3.038, 10.188, -4.054], [0.0, 4.38, -4.054], [-1.519, 4.423, -3.02], [-4.557, 4.423, -3.02], [1.519, 4.423, -3.02], [-1.519, 7.234, -2.931], [-4.557, 7.234, -2.931], [1.519, 7.234, -2.931], [0.0, 7.276, -1.897], [-3.038, 7.276, -1.897], [0.0, 1.469, -1.897], [-1.519, 4.288, -1.087], [-1.519, 10.096, -1.087], [1.519, 4.288, -1.087], [0.0, 3.079, -1.02], [-3.038, 3.079, -1.02], [-3.038, 8.886, -1.02], [0.0, 5.69, -0.913], [-3.038, 5.69, -0.913], [-3.038, 11.498, -0.913], [-1.519, 4.504, 0.913], [-4.557, 4.504, 0.913], [1.519, 4.504, 0.913], [-1.519, 7.116, 1.02], [-4.557, 7.116, 1.02], [1.519, 7.116, 1.02], [0.0, 5.907, 1.087], [-3.038, 5.907, 1.087], [0.0, 0.099, 1.087], [-1.519, 2.918, 1.897], [-1.519, 8.726, 1.897], [1.519, 2.918, 1.897], [0.0, 2.961, 2.931], [-3.038, 2.961, 2.931], [-3.038, 8.769, 2.931], [0.0, 5.772, 3.02], [-3.038, 5.772, 3.02], [-3.038, 11.58, 3.02], [1.519, 5.814, 4.054], [-1.519, 5.814, 4.054], [-4.557, 5.814, 4.054], [0.0, 2.826, 4.864], [0.0, 8.634, 4.864], [-3.038, 8.634, 4.864], [-4.557, 7.424, 4.931], [-1.519, 1.616, 4.931], [-1.519, 7.424, 4.931], [1.517, 4.223, 5.034], [-1.521, 4.223, 5.034], [-1.518, 10.031, 5.033], [-0.005, 3.046, 6.856], [-3.035, 8.849, 6.859], [-3.042, 3.038, 6.867], [-3.042, 11.44, 6.936], [-3.038, 5.634, 6.948], [-0.005, 5.64, 6.955], [1.515, 4.436, 7.052], [-4.559, 4.432, 7.054], [-1.522, 4.434, 7.056], [-0.011, 1.438, 7.785], [-3.027, 7.248, 7.804], [-0.01, 7.249, 7.827], [-4.564, 7.282, 8.794], [1.523, 7.282, 8.826], [-1.526, 7.281, 8.854], [1.518, 4.326, 8.995], [-1.527, 10.135, 9.002], [-1.523, 4.33, 9.004], [-3.045, 4.341, 10.058], [-3.045, 10.153, 10.06], [0.0, 4.341, 10.054], [-4.564, 7.254, 10.68], [1.52, 7.253, 10.736], [-1.526, 7.254, 10.781], [0.016, 5.98, 10.933], [0.005, 0.184, 10.936], [-3.072, 5.984, 10.935], [-3.07, 8.523, 10.964], [0.012, 8.523, 10.965], [0.005, 2.709, 10.964], [-1.584, 7.042, 13.864], [1.236, 3.925, 13.931], [-2.366, 3.462, 14.378], [-5.297, 6.267, 14.38], [1.213, 6.65, 14.286], [-3.528, 7.985, 15.522], [-0.631, 5.119, 15.546], [-1.927, 9.582, 16.932], [-2.223, 3.552, 17.167], [-5.239, 6.427, 17.145], [1.131, 6.69, 16.971], [-2.523, 6.201, 17.414], [0.542, 3.29, 17.353], [2.215, 4.887, 18.768], [-0.798, 7.79, 18.747], [-2.1, 3.576, 20.009], [-5.174, 6.476, 20.043], [0.644, 3.334, 20.338], [-2.453, 6.231, 20.23], [0.265, 5.964, 20.598], [-2.696, 8.889, 20.512], [-3.964, 4.638, 21.809], [-1.059, 1.788, 21.771], [0.689, 3.32, 23.206], [-2.275, 6.241, 23.199], [-2.639, 8.903, 23.345], [0.464, 5.986, 23.476]]}}], "notes_on_the_results": {"notes": ["the search could add or remove atoms at the chemical potentials given, as if from a reservoir, and the interface energy includes what that gained; had the two crystals been their only source, with pure elements left over, the same cells would give 1.13 J/m², or less if those elements reacted in turn", "the valence edge is the highest level on the k-mesh, without spin–orbit coupling, so the gap and the hole barrier may be a little over this method's converged values"]}, "run_times": ["structure search with the learned potential PET-MAD, 4 runs (154 to 202 atoms): 679 to 924 s each on 16 vCPUs (AMD EPYC, Intel Xeon).", "r²SCAN relaxation, 4 runs (154 to 202 atoms): 328 to 955 s each on 16 vCPUs (Intel Xeon).", "r²SCAN single point (202 atoms): 2,468 s on 16 vCPUs (Intel Xeon).", "r²SCAN single point, 3 runs (154 to 202 atoms): 213 to 361 s each on 16 vCPUs (Intel Xeon)."]}